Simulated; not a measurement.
{"formula": "SrAlSiH", "space_group": "P3m1", "property": "Pockels effect", "method": {"name": "r²SCAN perturbation theory for χ⁽²⁾, the Raman tensors, the Born charges and the vibrations at Γ, in a clamped cell at 0 K and at low optical frequency", "program": "The DFT code, with our own scripts for combining those by Veithen, Gonze and Ghosez's formula", "known_error": "In our tests on three crystals whose gaps in r²SCAN are under 1.5 eV, CdSe's r was 0.9 times the measured one, GaAs's 1.4 times, and CuCl's had the wrong sign."}, "notes": ["r is in Voigt's notation, with x along a and z along c. Symmetry gives the entries that aren't listed, and all change sign in the inverted crystal.", "Each largest value is over all polarisations of the light and directions of the field. The field's sense, which isn't given, is the one that makes r positive, and its parts' signs follow that.", "A field E changes the refractive index n by −n³rE/2."], "structure": {"cell": {"a": 4.217, "c": 4.973}, "sites": [["Sr", "1a", 0, 0, 0], ["Al", "1b", "1/3", "2/3", 0.459], ["Si", "1c", "2/3", "1/3", 0.5534], ["H", "1b", "1/3", "2/3", 0.1099]], "relaxed_in": "r²SCAN", "starting_structure": "a calculated one from the Materials Project"}, "values": {"largest_r_pm_per_V": 9.07, "largest_n3r_pm_per_V": 275, "largest_n3r_over_the_permittivity_along_the_field_pm_per_V": 15.6, "of_the_largest_r": {"light_polarised": "along c", "field": "along c", "electrons_part_pm_per_V": 10.4, "ions_part_pm_per_V": -1.32, "clamped_permittivity_along_the_field": 17.6, "vibrations_that_give_most": [{"frequency_cm-1": 162, "part_pm_per_V": -2.31, "kinetic_energy": "54% on Si and 36% on Sr"}, {"frequency_cm-1": 257, "part_pm_per_V": 0.59, "kinetic_energy": "69% on Al and 26% on Si"}, {"frequency_cm-1": 1286, "part_pm_per_V": 0.4, "kinetic_energy": "98% on H"}]}, "r_pm_per_V": {"r33": -9.07, "r51": -0.61, "r22": 0.19, "r13": -0.11}, "electrons_parts_pm_per_V": {"r33": -10.4, "r51": -1.54, "r22": -0.39, "r13": -1.24}, "ions_parts_pm_per_V": {"r33": 1.32, "r51": 0.92, "r22": 0.59, "r13": 1.13}, "refractive_indices_for_light_polarised": {"across c": 3.475, "along c": 3.118}}, "ground_state": {"method": "r²SCAN", "program": "dft", "energy_above_hull_meV_per_atom": 0, "magnetic_order": "none"}, "notes_on_the_results": {"notes": ["The electrons' response keeps r²SCAN's own gap, which is about 1.0 eV on its k-mesh, though a mesh can miss the band edges. The cell is clamped, as above its acoustic resonances, so the part that a piezoelectric strain adds is left out.", "The product n³r is largest for about the same light and field as r.", "The ratio of n³r to the clamped permittivity along the field is largest for about the same light and field as r.", "The remaining notes are on the crystal's structure and ground state.", "At its size, the gap in r²SCAN is typically 20 to 40% too narrow, by our tests, and can be under half the real one."]}, "run_times": {"this_property": ["r²SCAN DFPT Raman tensors and χ⁽²⁾ with their ground state (4 atoms, 180 k-points, 900-point k-mesh for the density and further k-points of its own for the field's response): 1.8 min on 16 vCPUs (AMD EPYC).", "r²SCAN DFPT Γ-point phonons, permittivity and Born charges with their ground state (4 atoms, 448 k-points, further k-points of its own for the field's response): 16 s on 16 vCPUs (AMD EPYC).", "Together these used 33 vCPU-minutes."]}}